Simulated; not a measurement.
{"formula": "TaNiPt6", "space_group": "Fmmm", "property": "magnetic ground state among collinear orders", "method": {"name": "r²SCAN", "program": "dft", "known_error": "On metals of V to Ni other than oxides and halides in our tests, it told rightly whether a magnet has a net moment or is an antiferromagnet in 82 of 96, made strong magnets' net moments 14% too large on average, and gave moments to 13 of 22 that have no magnetic order. Its competing phases and elements may have used any of our builds. Put on one zero, their energies agreed within 0.13 meV per atom in nine of ten, but about one magnetic run in fifty ended in another state."}, "notes": ["The moments are spins alone, and a site's is that within a sphere whose radius is about 0.4 of its atom's shortest bond.", "A label such as Pt2 counts that element's sites, in the structure's order.", "The values with spin–orbit coupling rest on a further run, with no atom moved and the spins started along c. All the others leave it out.", "Plain r²SCAN's moments in the antiferromagnetic metals that we tested were about right where the measured ones are large, but 1 to 2 μB too high where those are about 2 μB or less. Plain r²SCAN also gives moments, small or large, to many metals that have no magnetic order."], "caution": "Some of these results are doubtful; see the notes after them.", "structure": {"cell": {"a": 5.525, "b": 7.78, "c": 11.148}, "sites": [["Ta", "4a", 0, 0, 0], ["Ni", "4b", 0, 0, 0.5], ["Pt", "8i", 0, 0, 0.2498], ["Pt", "16j", 0.25, 0.25, 0.1213]], "relaxed_in": "r²SCAN", "starting_structure": "a calculated one from the Alexandria database"}, "values": {"magnetic_order": "antiferromagnetic", "kind_of_order_is_decided_in_this_method": true, "net_moment_μB_per_formula_unit": 0.0, "site_moments_μB": {"Ni": [0.74, -0.74], "Pt2": [0.05, -0.05, 0.0]}, "with_spin_orbit": {"sizes_of_spin_moments_μB": {"Ni": 0.64}}, "without_it_on_the_same_k_points": {"sizes_of_spin_moments_μB": {"Ni": 0.72}}, "list_of_orders": [{"order": "the ground state's order (spins opposed in half of the Ni–Ni pairs at 4.77 Å, half at 6.22 Å and all at 6.80 Å)", "energy_meV_per_magnetic_atom": -12.7}, {"order": "spins opposed in half of the Ni–Ni pairs at 4.77 Å, half at 6.22 Å and half at 6.80 Å", "energy_meV_per_magnetic_atom": -6.8}, {"order": "spins opposed in none of the Ni–Ni pairs at 4.77 Å, all at 6.22 Å and all at 6.80 Å", "energy_meV_per_magnetic_atom": -5.5}, {"order": "spins opposed in all of the Ni–Ni pairs at 4.77 Å, none at 6.22 Å and all at 6.80 Å", "energy_meV_per_magnetic_atom": -4.9}, {"order": "parallel spins", "energy_meV_per_magnetic_atom": 0}]}, "ground_state": {"method": "r²SCAN", "program": "dft", "energy_above_hull_meV_per_atom": 65}, "notes_on_the_results": {"notes": ["By their coarse meshes of k-points, the list's energies can be several meV off.", "Spins are opposed in half of the Ni–Ni pairs at 4.77 Å and in all at 5.52 Å. The spins form (102) layers 2.0 Å apart, two up and two down.", "This is the lowest state found from eight collinear starts. The list's distances and energies, per Ni, are from rougher runs with fewer k-points, on the structure relaxed from parallel spins. With the full k-points, and relaxed only where that promised a gain, this state lies 13.4 meV per Ni below parallel spins. Relaxing this order promised next to no gain, so its structure is the one to which the parallel start relaxed. The list leaves out further states, from 0.0 up."]}}